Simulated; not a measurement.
{"title": "A matched pair for the selective deposition of HfO₂: Hf(OtBu)₄, with no inhibitor, on Cu(111) and on chlorinated HfO₂", "precursor": "Hf(OtBu)₄ [tetrakis(tert-butoxo)hafnium]", "series": ["Selective deposition: each precursor, with no inhibitor, on two surfaces. The first is bare Cu(111), and the second is chlorinated monoclinic HfO₂(-111), with 2.3 terminal Cl and 6.9 bridging Cl per nm²", "Selective deposition: Hf(OtBu)₄ [tetrakis(tert-butoxo)hafnium], with no inhibitor, on two surfaces. The first is bare Cu(111), and the second is each member in turn"], "method": "Plane-wave PAW DFT, on periodic slabs. Learned potentials quenched any glass and proposed the poses and paths, and r²SCAN+rVV10 refined the lowest, so it gives the structures, bond lengths and charges. The other functionals' energies are single points on those structures, with hybrids only where the slab has a gap. A lower pose or path may exist, and only a few sorts of first reaction were searched.", "known_errors": "Such calculations failed our test of whether they predict a measured selectivity. A kinetic rule, which we fixed beforehand, turned their energies into a call of growth on one surface, on the other, or with no selectivity. It was right for 22 of 50 published cases (44%), where always saying “no selectivity” is right for 25. Of the 25 selective cases it got 6 and had 3 backwards, and it called 9 of the other 25 selective. Where all the functionals agreed it was right for 19 of 38. On 24 further cases it got 11, as does that same guess. This tests the slabs, the energies and that rule together, and says nothing of any one energy's accuracy. The simpler comparisons of rates that are given here weren't tested themselves, and neither they nor the methods' agreement should be read as a forecast of whether or where a film grows. Each surface is one small, ideal patch, which is taken to stay as it is. A rate is that of the most reactive site that was found, however scarce, so a face with few such sites can seem as reactive as one with many. Steps, grain boundaries, dirt, later reactions, the precursor's decomposition in the gas and the growth of nuclei are left out, so a ratio of first steps' rates isn't a film's selectivity. This method's transition states missed our check against measurements: r²SCAN+rVV10 put 18 of 19, mostly of small molecules on silicon and metals, lower against the gas than experiments do, and was off by 0.38 eV on average (76% of their mean size, or 3.7 decades in a rate at 250 °C), and rev-vdW-DF2 by 0.30 eV (59%). A second check judged r²SCAN+rVV10's mean errors by pass marks that we fixed beforehand. Its measurements are mostly of small molecules, and its desorptions mostly of weakly bound ones, near 200 K. The 55 free-energy barriers to desorption from metals were 22% off, mostly too high, which passes, but is no better than guessing one value for all (rev-vdW-DF2 was 30% off, mostly too low, and misses). Without Au and Ag r²SCAN+rVV10's error is 32%, which would miss. The 31 on bare oxides and graphite were 18% off, which passes (rev-vdW-DF2 was 29% off, and misses). The 20 prefactors of desorption were 1.5 decades off, mostly too high, which only just passes, but is no better than guessing one value for all. The 16 free-energy barriers to a first reaction on metals were 26% off, mostly too low, which misses (rev-vdW-DF2 was 26% off, mostly too low, and misses). The 14 free-energy barriers to a layer's decomposition on metals were 51% off, mostly too high, which misses, and is no better than guessing one value for all (rev-vdW-DF2 was 50% off, and misses). The worst was four times too high, in a perfect layer that left its fragments no free site, and 3 more layers gave no value. The 10 chances that a precursor reacts at a collision were 4.2 decades off, too high in 8, which misses, and is no better than guessing one value for all (rev-vdW-DF2 was 4.0 decades off, too high in 8, and misses). About half of those references are our estimates from the dose that saturates a face, whereas the calculation is for its best site. The 12 chances that H₂ or CH₄ reacts at a collision with a metal were 1.6 decades off, too high in 12, which passes (rev-vdW-DF2 was 1.0 decades off, too high in 10, and passes). The 43 full layers' densities were 27% off, which misses. On metals the outcome was right for 42 of 43 molecules that react on heating, and 18 of 27 that leave whole, which misses. Another 5 of its slowest cases hadn't ended. No rate was checked for a precursor of Mo, Ru or Hf, on a native oxide, or for any precursor on a layer.", "definitions": "Energies are electronic ones, in eV, with no zero-point term. A binding energy, a top and a reaction energy count from the surface and the molecule apart, and are negative where they lie lower. A reaction's top is its highest saddle, or what stands in for one, and its products may lie higher still. Its barrier is that top above the whole molecule's bound state, as it's given. No barrier was searched between that state and the gas or a path's start, so the desorption barrier is taken as the binding's size. A reaction's values are those of the site where its path was followed, and its product may lie lower at another. A table of the fastest reaction's rates takes each method's own fastest at each temperature. A star marks what is bound to the surface, and ·H a molecule or ligand that has taken up a hydrogen.", "rates": {"about": "Rates are by transition-state theory, from each named method's energies on r²SCAN+rVV10's structures, with a value for each temperature. The spread is the range of the methods' logarithms. rev-vdW-DF2 and optB88-vdW are close kin, so their agreement shows little. Gases are ideal, with their translation, rigid rotation, symmetry number and spin. Calculated vibrations are r²SCAN+rVV10's harmonic ones, of the whole molecule and of the surface's light atoms that it engages. A small imaginary one counts as real, and any under 50 cm⁻¹ is raised to that. Every site is taken to cover 0.2 nm², to match the calculated one, to ignore its neighbours and to trap each molecule that strikes it while it's empty. Desorption follows from that by detailed balance. “At once” marks a constant over kT/h, about 10¹³ s⁻¹, where this theory fails and no spread is given. A reaction's rate is how fast an unreacted site is converted for good, if that were its only reaction. A product can fall back until its by-product leaves, or until a further step uses it up, which is assumed to take a second. Only the time that a site spends unreacted is counted, so a rate can exceed that step's. An H atom that splits off an arriving molecule on a metal is assumed not to return. The rate includes the wait for a molecule, so it can't exceed the collisions, and methods that all reach that limit may still differ on the barrier. Tunnelling, other conformers and a weakly bound molecule's free gliding are left out, so the spread isn't the whole error. These are single steps on an ideal face, and not rates of growth.", "celsius": [150, 250, 350], "pressures_Pa": {"precursor": 10}}, "surfaces": {"Cu(111)": {"is": "bare Cu(111)", "work_function_eV": {"r²SCAN+rVV10": 4.94}}, "chlorinated HfO₂": {"is": "chlorinated monoclinic HfO₂(-111), with 2.3 terminal Cl and 6.9 bridging Cl per nm²", "note": "Its Cl are crowded, as close as about 3 Å, so taking one off also releases strain.", "slab's_band_edges_from_the_vacuum_eV": {"r²SCAN+rVV10": {"highest_filled": -7.85, "lowest_empty": -4.2}, "HSE06-D3(BJ)": {"highest_filled": -8.45, "lowest_empty": -3.81}}}}, "precursor_on_the_clean_surfaces": {"Cu(111)": {"cell": "1.48 nm², 108 atoms before the gas, 3×3 k-points and 540 eV", "whole_molecule": {"held_by": "4 bonds between its Hf and the face's Cu and 2 bonds between its O and the face's Cu", "shortest_distances_Å": {"its Hf to the face's Cu": 2.94, "its O to the face's Cu": 2.05}, "its_most_stretched_bond": "Hf–O, by 10%", "bader_charge_of_the_bound_molecule_e": -0.1, "binding_energy_eV": {"r²SCAN+rVV10": -1.62, "rev-vdW-DF2": -0.87, "optB88-vdW": -1.29, "spread": "0.75 eV (46%)"}, "vibrations": "calculated", "desorption": {"log10_prefactor_per_second_at_250_C": 22.0, "log10_rate_constant_per_second": {"r²SCAN+rVV10": [2.8, 6.5, 8.9], "rev-vdW-DF2": [11.7, "at once", "at once"], "optB88-vdW": [6.7, 9.7, 11.6], "spread": [8.9, null, null]}}}, "fastest_reaction_by_r²SCAN+rVV10_at_250_C": {"equation": "Hf(OtBu)₄ → Hf(OtBu)₃* + OtBu*", "doubts": ["Some of these results are doubtful; see the notes after them."], "sort": "scission of its Hf–OtBu bond", "lengths_at_its_top_Å": {"Hf–O, parting": 3.09}, "bader_charge_of_the_gas's_atoms_at_its_end_e": -0.12, "barrier_eV": {"r²SCAN+rVV10": 0.59, "rev-vdW-DF2": 0.52, "optB88-vdW": 0.53, "spread": "0.07 eV (12%)"}, "top_eV": {"r²SCAN+rVV10": -1.03, "rev-vdW-DF2": -0.35, "optB88-vdW": -0.76, "spread": "0.68 eV (66%)"}, "reaction_energy_eV": {"r²SCAN+rVV10": -1.97, "rev-vdW-DF2": -1.26, "optB88-vdW": -1.66, "spread": "0.71 eV (36%)"}, "vibrations": "calculated", "log10_prefactor_per_second_at_250_C": 13.8, "notes_on_the_results": {"doubts": ["By r²SCAN+rVV10 at 250 °C its product mostly falls back, so its rate rests on the assumed further step, and would be higher if that is quicker, as when its parts move apart on the metal or one of them desorbs.", "On its path the molecule comes near its periodic image, so the values include that contact.", "Its reaction energy is that of a lower form of the product, to which no way was calculated."]}}, "log10_rate_of_the_fastest_reaction_per_site_per_second": {"r²SCAN+rVV10": [4.1, 3.0, 0.1], "rev-vdW-DF2": [-1.0, -3.8, -5.7], "optB88-vdW": [3.6, 0.0, -2.5], "spread": [5.1, 6.8, 5.8]}, "other_reactions": [{"equation": "Hf(OtBu)₄ → C₁₆H₃₅HfO₄* + H*, by C–H scission", "doubts": ["Some of these results are doubtful; see the notes after them."], "r²SCAN+rVV10": {"top_eV": -0.35, "reaction_energy_eV": -1.03}, "notes_on_the_results": {"doubts": ["Its reaction energy is that of a lower form of the product, to which no way was calculated."]}}]}, "chlorinated HfO₂": {"cell": "1.31 nm², 120 atoms before the gas, 1×1 k-points and 540 eV", "whole_molecule": {"held_by": "no bond or hydrogen bond, going by distances", "shortest_distances_Å": {"its H to the face's Cl": 2.81}, "bader_charge_of_the_bound_molecule_e": 0.01, "binding_energy_eV": {"r²SCAN+rVV10": -0.97, "rev-vdW-DF2": -0.87, "optB88-vdW": -1.29, "HSE06-D3(BJ)": -1.2, "ωB97M-V": -1.14, "spread": "0.42 eV (43%)"}, "vibrations": "calculated", "desorption": {"log10_prefactor_per_second_at_250_C": 19.2, "log10_rate_constant_per_second": {"r²SCAN+rVV10": [8.8, 10.8, 12.2], "rev-vdW-DF2": [10.0, 11.8, 12.9], "optB88-vdW": [5.0, 7.7, 9.5], "HSE06-D3(BJ)": [6.1, 8.6, 10.3], "ωB97M-V": [6.7, 9.1, 10.7], "spread": [5.0, 4.1, 3.4]}}}, "fastest_reaction_by_r²SCAN+rVV10_at_250_C": {"equation": "Cl* + Hf(OtBu)₄ → OtBu* + HfCl(OtBu)₃", "doubts": ["Some of these results are doubtful; see the notes after them."], "sort": "a swap of its OtBu for the face's Cl", "lengths_at_its_top_Å": {"Hf–O, parting": 2.9, "Hf–Cl, forming": 2.58, "O–Hf, forming": 2.04}, "barrier_eV": {"r²SCAN+rVV10": 2.26, "rev-vdW-DF2": 2.2, "optB88-vdW": 2.01, "HSE06-D3(BJ)": 2.45, "ωB97M-V": 2.19, "spread": "0.44 eV (19%)"}, "top_eV": {"r²SCAN+rVV10": 1.29, "rev-vdW-DF2": 1.33, "optB88-vdW": 0.73, "HSE06-D3(BJ)": 1.25, "ωB97M-V": 1.05, "spread": "0.60 eV (47%)"}, "reaction_energy_with_the_by_product_in_the_gas_eV": {"r²SCAN+rVV10": -0.36, "rev-vdW-DF2": -0.35, "optB88-vdW": -0.45, "HSE06-D3(BJ)": -0.35, "ωB97M-V": -0.37, "spread": "0.10 eV (28%)"}, "desorption_barrier_of_the_by_product_eV": {"r²SCAN+rVV10": 0.68, "rev-vdW-DF2": 0.59, "optB88-vdW": 0.94, "HSE06-D3(BJ)": 0.87, "ωB97M-V": 0.8, "spread": "0.35 eV (51%)"}, "vibrations": "calculated", "log10_prefactor_per_second_at_250_C": 8.7, "notes_on_the_results": {"doubts": ["A stretch of its way has no located saddle, and a higher one may lie there.", "On its path the molecule comes near its periodic image, so the values include that contact."]}}, "log10_rate_of_the_fastest_reaction_per_site_per_second": {"r²SCAN+rVV10": [-23.5, -20.3, -18.1], "rev-vdW-DF2": [-24.0, -20.7, -18.4], "optB88-vdW": [-16.8, -14.8, -13.5], "HSE06-D3(BJ)": [-23.0, -19.9, -17.7], "ωB97M-V": [-20.6, -17.9, -16.1], "spread": [7.2, 5.9, 4.9]}}}, "comparison": {"about": "These are calculated steps on ideal slabs, and no forecast of whether or where a film grows, even where the methods agree. A rule that we built on such steps called 22 of 50 published cases of selective deposition rightly (44%), where always saying “no selectivity” gets 25. What follows comes from the same states as the rates above. The precursor's uptake is how often an empty site gains it for at least a second. Where the bound molecule stays that long, every collision is assumed to count, less any that a calculated saddle before that state turns back. Otherwise it's the collisions times the chance of its likeliest reaction that leaves its central atom there. It has a range where a product can fall back or carry that atom off, or where the whole molecule, if it ignored its neighbours, would fill most sites but leaves within a second, as the further step that uses that state up takes a second or no time. Where r²SCAN+rVV10 has a by-product leave within that second, its calculated exit is the further step, and gives no range.", "at_250_C": "By r²SCAN+rVV10, on Cu(111) the precursor is taken up by reacting (Hf(OtBu)₄ → Hf(OtBu)₃* + OtBu*), at about 10^3 s⁻¹. On chlorinated HfO₂ the precursor soon desorbs, and has no reaction, as far as our few DFT runs show, that leaves its central atom there."}, "run_times": {"about": "Measured hours of all the calculations that this pair draws on, most of which other records share. A card is a GPU.", "programs": ["dft", "dft", "PET-MAD-S 1.6.0", "dft-python", "simple-dftd3 1.7"], "r²SCAN+rVV10": {"core_hours": 2583.1}, "rev-vdW-DF2": {"core_hours": 105.45}, "optB88-vdW": {"core_hours": 135.54}, "HSE06-D3(BJ)": {"core_hours": 47.59}, "ωB97M-V": {"core_hours": 123.01, "card_hours": 0.01}, "searches, and other runs": {"core_hours": 332.99, "card_hours": 0.05}}}